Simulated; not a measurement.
{"property": "core-level binding energies and their shifts (XPS)", "surface": "bare Mo(110)", "species": "GeH4 (germane), after a reaction on the surface. It is split into GeH (bonded to the surface's Mo) and 3 × H (bonded to the surface's Mo). Within the adsorbate 3 Ge–H bonds opened.", "structure_from": "r²SCAN+rVV10 in our DFT code relaxed it, after a search with a learned potential. That search was for the whole adsorbate and met this product on the way, so other products may lie lower, and the barrier to it wasn't calculated. In that functional it lies at -4.53 eV from the clean slab and the free adsorbate.", "series": ["Core levels of the products of the adsorption of the hydrides of Ge, As, Se and Br on bare Mo(110), changing the element", "Core levels of the products of the adsorption of the compounds MH4 on bare Mo(110), changing the central atom M", "Core levels of the products of the adsorption of GeH4 on the close-packed faces of bare metals, changing the metal", "Core levels of the products of the adsorption of GeH4 on the metals, nitrides and oxides that meet in selective deposition, changing the surface"], "slab": "The slab was cut from the bulk crystal, with 4 atomic layers. The lowest 2 are held at the bulk's places. Here its cell has 64 Mo, Ge and 4 H in all, on 1.12 nm², which makes 0.89 of the added species per nm².", "definition": "A binding energy is the energy that takes one electron out of that atom's core shell, with the other electrons relaxed and the nuclei held, as in the main line of an X-ray photoelectron spectrum (XPS). It counts from the Fermi level. For a shift from a gas, the clean face's work function is added. A shift is this line less the other, so that a positive one is a higher binding energy. Its initial-state part is the change in the depth of the shell's Kohn–Sham level without a hole, and its final-state part is the rest, which is negative where the hole is better screened. Satellites, multiplets and vibrations are left out.", "method": "Plane-wave PAW DFT in VASP 6.6.1, in r²SCAN, RPBE and PBEsol, all on that one structure, with a cutoff of 450 eV, real-space projectors, Gaussian smearing of 0.15 eV, a Γ-centred 3×3 mesh, and the Coulomb kernel cut off across the vacuum. The PAW files are Mo_sv, Ge_d and H. Each energy is the difference of two self-consistent total energies, with and without the hole (ΔSCF). The hole is spherical and has no spin, and the rest of the core is frozen. The runs have no spin. The electron goes to the Fermi level. Our own classical correction, for a charge and its mirror image with the calculated dipole, takes out the repulsion of the hole's periodic images. Ge's 3d shell is in the valence, so a hole in its 3p shell stands in for one in 3d. Charges are Bader's, from critic2, and count the hole's own. They're only a rough guide to a shift, since a hole makes its atom's basin swell, and the border between two atoms of one element moves easily. So a species' gain of Bader electrons overstates what the hole draws from the slab, most of all where its atom is bonded to the surface. A bond here is a distance within about 0.4 Å of the sum of two covalent radii.", "scale": "The calculation gives only differences, so each functional is made to match one measured line of each element, which no shift depends on: Ge 3d5/2 at 36.85 eV in GeH4 gas (our estimate from the unresolved doublet's 36.9 eV in Perry and Jolly, 1973, on a later calibration); Mo 3d5/2 at 227.9 eV from the Fermi level in molybdenum (as given by the X-Ray Data Booklet).", "known_errors": "Our lab check was on faces of metals, clean and with atoms or small molecules. r²SCAN missed 19 measured shifts of the substrate's own top atoms by 0.07 eV on average, or 20% of their mean size (RPBE by 0.06 eV and PBEsol by 0.06 eV), and by 0.1 at most, and had the right sign in 15 of the 15 of 0.2 eV or more. It missed 34 binding energies by 0.20 eV on average, or 0.05% (RPBE by 0.26 eV and PBEsol by 0.27 eV), and by 0.7 at most. In a change of those from one species or surface to another it missed by 0.29 eV, or 23% of the changes' mean size. That met our own marks. It had no case like this one, with such a species on this sort of substrate, so these values' errors may be larger. On the molecules by which we chose the PAW files, r²SCAN's shifts differed on average from those of all-electron PySCF, whose whole core relaxes, by 0.04 eV for Ge (1%; 5 molecules; 0.10 eV in the final-state part alone) and 0.17 eV for Mo (3%; 4 molecules; 0.04 eV in the final-state part alone). In tests on Al, Cu or Ru, a line moved by 0.02 eV on average and 0.07 at most with the holes twice as far apart, at the same coverage (6 holes, in PBEsol); by 0.01 eV on average and 0.02 at most with a finer k-mesh (6 holes, in PBEsol); by 0.04 eV on average and 0.14 at most with a cutoff of 600 eV and exact projectors (6 holes, in r²SCAN). At the top of a tall species the holes' distance moved one by 0.11 eV. No thicker slab of a metal was tested. No shift of a surface species from a free molecule was checked against measurements, and such a one also has the error of the face's vacuum level. The lines are for this coverage, and include the field of the species in the other cells. In three PBEsol tests outside metals, a quarter of the coverage moved a line by 0.14 to 0.37 eV, or 14 to 27% of the species' change to the vacuum level. A line also depends on its structure: bonds 0.02 Å shorter moved one molecule's Hf 4f by 0.22 eV.", "substrate": {"about": "Its own lines are of a hole in a supercell of 64 atoms of the bulk crystal, at the slab's calculated lattice. The scales' crystals have lattices of their own, so even a pure metal's line can differ a little from the one that sets its scale.", "binding_energy_eV": {"Mo 3d5/2": {"r²SCAN": 227.9, "RPBE": 227.9, "PBEsol": 227.9}}, "clean_face's_work_function_eV": {"r²SCAN": 4.63, "RPBE": 4.45, "PBEsol": 4.74}, "work_function_with_the_species_in_r²SCAN_eV": 4.63}, "lines": [{"line": "Ge 3d5/2", "atom": "Ge1", "which_is": "Ge in GeH, bonded to H, and to 4 Mo of the surface", "atoms_like_it_with_itself": 1, "bond_lengths_ang": {"H": [1.53], "surface Mo": [2.5, 2.5, 2.78, 2.94]}, "height_over_the_clean_face's_outermost_heavy_atom_ang": 1.9, "binding_energy_eV": {"r²SCAN": 28.39, "RPBE": 28.57, "PBEsol": 28.58}, "shifts": [{"from": "free GeH4's Ge bonded to 4 H", "eV": {"r²SCAN": -3.83, "RPBE": -3.84, "PBEsol": -3.53}, "initial-state_part_in_r²SCAN_eV": 0.07, "final-state_part_in_r²SCAN_eV": -3.9}], "in_r²SCAN": {"bader_charge_without_and_with_the_hole_e": [-0.12, -0.36], "species'_gain_of_bader_electrons_with_the_hole": 1.17, "correction_for_the_hole's_images_already_included_eV": 0.0}}, {"line": "Mo 3d5/2", "atom": "Mo2", "which_is": "surface Mo bonded to H and 10 Mo, and to Ge of the species", "atoms_like_it_with_itself": 3, "bond_lengths_ang": {"H": [1.98], "Mo": "2.68 to 3.28", "species Ge": [2.5]}, "height_over_the_clean_face's_outermost_heavy_atom_ang": 0.0, "binding_energy_eV": {"r²SCAN": 227.71, "RPBE": 227.69, "PBEsol": 227.69}, "shifts": [{"from": "the substrate's own line", "eV": {"r²SCAN": -0.18, "RPBE": -0.2, "PBEsol": -0.21}, "initial-state_part_in_r²SCAN_eV": -0.12, "final-state_part_in_r²SCAN_eV": -0.06}], "in_r²SCAN": {"bader_charge_without_and_with_the_hole_e": [0.17, -0.3], "range_of_the_like_atoms'_initial-state_shifts_from_this_one_eV": [0.0, 0.12], "correction_for_the_hole's_images_already_included_eV": 0.0}}, {"line": "Mo 3d5/2", "atom": "Mo3", "which_is": "surface Mo bonded to H and 10 Mo", "atoms_like_it_with_itself": 6, "bond_lengths_ang": {"H": [2.03], "Mo": "2.66 to 3.15"}, "height_over_the_clean_face's_outermost_heavy_atom_ang": 0.0, "binding_energy_eV": {"r²SCAN": 227.73, "RPBE": 227.71, "PBEsol": 227.71}, "shifts": [{"from": "the substrate's own line", "eV": {"r²SCAN": -0.16, "RPBE": -0.19, "PBEsol": -0.19}, "initial-state_part_in_r²SCAN_eV": -0.03, "final-state_part_in_r²SCAN_eV": -0.13}], "in_r²SCAN": {"bader_charge_without_and_with_the_hole_e": [0.08, -0.36], "range_of_the_like_atoms'_initial-state_shifts_from_this_one_eV": [-0.05, 0.01], "correction_for_the_hole's_images_already_included_eV": 0.0}}, {"line": "Mo 3d5/2", "atom": "Mo4", "which_is": "surface Mo bonded to 10 Mo, and to Ge of the species", "atoms_like_it_with_itself": 1, "bond_lengths_ang": {"Mo": "2.70 to 3.16", "species Ge": [2.94]}, "height_over_the_clean_face's_outermost_heavy_atom_ang": 0.1, "binding_energy_eV": {"r²SCAN": 227.77, "RPBE": 227.74, "PBEsol": 227.75}, "shifts": [{"from": "the substrate's own line", "eV": {"r²SCAN": -0.13, "RPBE": -0.16, "PBEsol": -0.15}, "initial-state_part_in_r²SCAN_eV": 0.0, "final-state_part_in_r²SCAN_eV": -0.13}], "in_r²SCAN": {"bader_charge_without_and_with_the_hole_e": [0.09, -0.35], "correction_for_the_hole's_images_already_included_eV": 0.0}}], "agreement_of_the_functionals": {"shifts_whose_sign_they_agree_on": 4, "shifts_whose_sign_they_disagree_on": 0, "their_mean_span": "0.10 eV, or 9% of the shifts' mean size"}, "clean_face's_top_atoms'_binding_energies_in_r²SCAN_eV": ["Mo bonded to 10 Mo, 0.0 Å deep: 227.71", "Mo bonded to 14 Mo, 2.1 Å deep: 228.03"], "structure": {"about": "In Å, with z along the outward normal. The atoms with lines are numbered, and the rest of the species and the slab's nearest atoms follow.", "cell_ang": [[10.891, 0.0, 0.0], [-3.63, 10.268, 0.0], [0.0, 0.0, 21.0]], "atoms": ["Ge1 0.00 0.00 0.00", "Mo2 1.00 1.30 -1.89", "Mo3 -2.67 3.80 -1.89", "Mo4 1.87 -1.32 -1.85", "H 0.10 -0.07 1.53", "H 2.41 2.18 -0.82", "H -3.06 2.16 -0.76", "Mo -0.90 -1.37 -1.89", "Mo -3.56 2.52 -4.05", "Mo 1.89 2.55 -4.09", "Mo 0.02 3.83 -1.93", "Mo -3.55 6.34 -1.91", "Mo 0.96 -2.61 -4.05", "Mo -1.76 5.10 -4.07", "Mo 2.78 -0.04 -4.05", "Mo 2.75 -3.88 -1.93", "Mo 4.57 -1.30 -1.93", "Mo -1.73 1.22 -1.81", "Mo 0.05 -0.04 -4.07", "Mo 3.73 1.23 -1.91", "Mo -5.41 3.82 -1.93", "Mo -0.85 2.53 -4.05", "Mo 2.76 3.84 -1.92", "Mo -4.48 5.09 -4.05", "Mo 3.68 -2.60 -4.05", "Mo -4.47 1.25 -1.89", "H -4.88 7.27 -0.82"]}, "run_times": ["the ground state of a slab in VASP, in PBEsol and then RPBE and then r²SCAN (69 atoms): 2,448 s on 16 vCPUs (Intel Xeon).", "a core hole of a slab in VASP, in PBEsol and then RPBE and then r²SCAN, 4 runs (69 atoms): 3,125 to 3,748 s each on 16 vCPUs (AMD EPYC)."]}